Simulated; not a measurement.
{"formula": "ZrCoGe2", "space_group": "P4/nmm", "property": "magnetic moments under pressure", "method": {"name": "r²SCAN, from cells of slightly less and more volume with the shape and atoms relaxed, at 0 K", "program": "dft", "known_error": "In our tests of r²SCAN on three strongly magnetic metals, the net moment's fall with pressure was within 12% of the measured one in two of them, but three times too small in YFe₂, and in 29 crystals whose d ln m/d ln V was 1 or more, another meta-GGA found no magnetic order in half, and typically differed by a factor of two in the rest."}, "notes": ["The remaining notes are on the crystal's structure and ground state.", "r²SCAN puts the magnetic metals Cr, Fe and Co too low in energy beside many of their compounds, so one that has been made can seem unstable, most of all where that element is among its competing phases.", "r²SCAN can give a metal moments that are too large, or that the real one lacks, and can choose the wrong order."], "structure": {"origin_choice": 2, "cell": {"a": 3.796, "c": 8.966}, "sites": [["Zr", "2c", 0.25, 0.25, 0.2539], ["Co", "2a", 0.75, 0.25, 0], ["Ge", "2b", 0.75, 0.25, 0.5], ["Ge", "2c", 0.25, 0.25, 0.8445]], "relaxed_in": "r²SCAN", "starting_structure": "a calculated one from the Alexandria database"}, "values": {"log_moment_slope_with_log_volume": 7.08, "hydrostatic_bulk_modulus_GPa": 117}, "ground_state": {"method": "r²SCAN", "program": "dft", "energy_above_hull_meV_per_atom": 23, "magnetic_order": "antiferromagnetic"}, "notes_on_the_results": {"notes": ["With 2% less and more volume (steps of 0.02 in ln V), and the shape and atoms relaxed, in the same magnetic order, the pressure changes by +2.42 and −2.25 GPa, which is a bulk modulus of 117 GPa. Each 1% of volume changes a by 0.30% and c by 0.39%.", "The integral of the spin density's size, which is 0.28 μB per atom, changes by −15.89% when squeezed and by +12.44% when stretched, so d ln m/d ln V is 7.08."]}, "run_times": {"this_property": ["r²SCAN relaxation in a fixed cell, 7 runs (16 atoms, 324 k-points, spin-polarised): from 39 s (2 steps) to 71 s (4 steps) on 16 vCPUs (AMD EPYC), summing to 6.1 min."]}}